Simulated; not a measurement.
{"series": "the step H in the N vacancy → the vacancy + H on a nearby anion, in a cell of charge +2, at the N vacancy of GaN in a stack of Al₂SiO₅ on GaN(0001), by its depth at interface 1, the Ga face, (0001), of GaN under Al₂SiO₅", "what_changes": "its depth, and with it the local bonds and strain, which differ from site to site", "about": "These values are gathered from the members' own records, and the series may have further members that aren't given here. A pair of members is compared in the methods that have both. The methods disagree on it if two put it in opposite orders, each by more than any stated margin, and it's otherwise too close to tell if one is within that margin. Signs are counted likewise. A percentage is null where the mean size is within the margin. Agreement between methods doesn't show that they're right.", "quantities": [{"quantity": "the barrier from the start, in eV", "methods_and_checks": ["Plane-wave PAW DFT, with waves that fade out about a cutoff of 510 eV and end at 561, the one k-point (¼, ¼, ¼) and 0.01 eV of Gaussian smearing. A learned potential proposed each route, and r²SCAN and HSE06 each relaxed its ends and its elastic band, unless a member's note says otherwise. The other hybrids are single points on HSE06's path, and the other functionals on r²SCAN's. Each member has its own lowest route, so the partner atoms can differ, as well as what the series changes. A route has a start and an end. Each is this route's own local minimum, with the reactants or the products side by side, and their lowest form can lie well under it. Against 10 measured activation energies of H₂'s reaction with dangling bonds and of the H's loss, with zero-point terms, HSE06 was 0.35 eV off on average (16% of their size). That missed our marks, but beat predicting no change between like cases. The others' mean misses were: HISS 0.36 eV (17%), r²SCAN 0.39 eV (18%). At the Si and Ge of a channel, its barriers counted from H₂ in the gas were on average 0.33 eV too low (21%), and its energies to free an H atom 0.48 eV too high (18%). Some of the measured barriers count from H₂ dissolved in the oxide, which could move that first error by 0.1 eV (6%) either way. Those are all in Si, SiGe, SiC or SiO₂, and no other material's, passivant's or step's energy was checked."], "members": [{"member": "at a depth of 1.5 Å (N122, which was bonded to four Ga)", "note": "The two paths differ in whether Al206–O249 and Al246–O260 change, so some of the functionals' spread may come from that.", "HSE06": 2.16, "HISS": 2.44, "r²SCAN": 2.09}, {"member": "at a depth of 4.1 Å (N98, which was bonded to four Ga)", "HSE06": 2.25, "HISS": 2.53, "r²SCAN": 2.19}, {"member": "at a depth of 6.7 Å (N61, which was bonded to four Ga)", "note": "In r²SCAN another route's end, with the products placed otherwise, lies 0.47 eV under this one's, so the barrier from there is that much higher.", "HSE06": 2.31, "HISS": 2.57, "r²SCAN": 2.25}], "agreement": {"margin": 0.05, "all methods": {"on_each_member's_sign": {"agree": 3, "disagree": 0}, "on_each_pair's_order": {"agree": 2, "disagree": 0, "too_close_to_tell": 1}}, "HISS against HSE06": {"on_each_member's_sign": {"agree": 3, "disagree": 0}, "on_each_pair's_order": {"agree": 2, "disagree": 0, "too_close_to_tell": 1}, "mean_difference": 0.273, "mean_absolute_difference_as_percent_of_the_mean_size": 12.2, "mean_absolute_difference_in_changes_between_members_as_percent_of_their_mean_size": 13.3}, "r²SCAN against HSE06": {"on_each_member's_sign": {"agree": 3, "disagree": 0}, "on_each_pair's_order": {"agree": 3, "disagree": 0}, "mean_difference": -0.0633, "mean_absolute_difference_as_percent_of_the_mean_size": 2.8, "mean_absolute_difference_in_changes_between_members_as_percent_of_their_mean_size": 6.7}}}, {"quantity": "the reverse barrier, in eV", "methods_and_checks": ["Plane-wave PAW DFT, with waves that fade out about a cutoff of 510 eV and end at 561, the one k-point (¼, ¼, ¼) and 0.01 eV of Gaussian smearing. A learned potential proposed each route, and r²SCAN and HSE06 each relaxed its ends and its elastic band, unless a member's note says otherwise. The other hybrids are single points on HSE06's path, and the other functionals on r²SCAN's. Each member has its own lowest route, so the partner atoms can differ, as well as what the series changes. A route has a start and an end. Each is this route's own local minimum, with the reactants or the products side by side, and their lowest form can lie well under it. Against 10 measured activation energies of H₂'s reaction with dangling bonds and of the H's loss, with zero-point terms, HSE06 was 0.35 eV off on average (16% of their size). That missed our marks, but beat predicting no change between like cases. The others' mean misses were: HISS 0.36 eV (17%), r²SCAN 0.39 eV (18%). At the Si and Ge of a channel, its barriers counted from H₂ in the gas were on average 0.33 eV too low (21%), and its energies to free an H atom 0.48 eV too high (18%). Some of the measured barriers count from H₂ dissolved in the oxide, which could move that first error by 0.1 eV (6%) either way. Those are all in Si, SiGe, SiC or SiO₂, and no other material's, passivant's or step's energy was checked."], "members": [{"member": "at a depth of 1.5 Å (N122, which was bonded to four Ga)", "note": "The two paths differ in whether Al206–O249 and Al246–O260 change, so some of the functionals' spread may come from that.", "HSE06": 1.36, "HISS": 1.48, "r²SCAN": 1.28}, {"member": "at a depth of 4.1 Å (N98, which was bonded to four Ga)", "HSE06": 1.48, "HISS": 1.62, "r²SCAN": 1.4}, {"member": "at a depth of 6.7 Å (N61, which was bonded to four Ga)", "note": "In r²SCAN another route's end, with the products placed otherwise, lies 0.47 eV under this one's, so the barrier from there is that much higher.", "HSE06": 0.92, "HISS": 1.01, "r²SCAN": 0.81}], "agreement": {"margin": 0.05, "all methods": {"on_each_member's_sign": {"agree": 3, "disagree": 0}, "on_each_pair's_order": {"agree": 3, "disagree": 0}}, "HISS against HSE06": {"on_each_member's_sign": {"agree": 3, "disagree": 0}, "on_each_pair's_order": {"agree": 3, "disagree": 0}, "mean_difference": 0.117, "mean_absolute_difference_as_percent_of_the_mean_size": 9.3, "mean_absolute_difference_in_changes_between_members_as_percent_of_their_mean_size": 8.9}, "r²SCAN against HSE06": {"on_each_member's_sign": {"agree": 3, "disagree": 0}, "on_each_pair's_order": {"agree": 3, "disagree": 0}, "mean_difference": -0.09, "mean_absolute_difference_as_percent_of_the_mean_size": 7.2, "mean_absolute_difference_in_changes_between_members_as_percent_of_their_mean_size": 5.4}}}, {"quantity": "the reaction energy, in eV", "methods_and_checks": ["Plane-wave PAW DFT, with waves that fade out about a cutoff of 510 eV and end at 561, the one k-point (¼, ¼, ¼) and 0.01 eV of Gaussian smearing. A learned potential proposed each route, and r²SCAN and HSE06 each relaxed its ends and its elastic band, unless a member's note says otherwise. The other hybrids are single points on HSE06's path, and the other functionals on r²SCAN's. Each member has its own lowest route, so the partner atoms can differ, as well as what the series changes. A route has a start and an end. Each is this route's own local minimum, with the reactants or the products side by side, and their lowest form can lie well under it. Against 10 measured activation energies of H₂'s reaction with dangling bonds and of the H's loss, with zero-point terms, HSE06 was 0.35 eV off on average (16% of their size). That missed our marks, but beat predicting no change between like cases. The others' mean misses were: HISS 0.36 eV (17%), r²SCAN 0.39 eV (18%). At the Si and Ge of a channel, its barriers counted from H₂ in the gas were on average 0.33 eV too low (21%), and its energies to free an H atom 0.48 eV too high (18%). Some of the measured barriers count from H₂ dissolved in the oxide, which could move that first error by 0.1 eV (6%) either way. Those are all in Si, SiGe, SiC or SiO₂, and no other material's, passivant's or step's energy was checked."], "members": [{"member": "at a depth of 1.5 Å (N122, which was bonded to four Ga)", "note": "The two paths differ in whether Al206–O249 and Al246–O260 change, so some of the functionals' spread may come from that.", "HSE06": 0.8, "HISS": 0.96, "r²SCAN": 0.81}, {"member": "at a depth of 4.1 Å (N98, which was bonded to four Ga)", "HSE06": 0.77, "HISS": 0.91, "r²SCAN": 0.79}, {"member": "at a depth of 6.7 Å (N61, which was bonded to four Ga)", "note": "In r²SCAN another route's end, with the products placed otherwise, lies 0.47 eV under this one's, so the barrier from there is that much higher.", "HSE06": 1.39, "HISS": 1.56, "r²SCAN": 1.44}], "agreement": {"margin": 0.05, "all methods": {"on_each_member's_sign": {"agree": 3, "disagree": 0}, "on_each_pair's_order": {"agree": 2, "disagree": 0, "too_close_to_tell": 1}}, "HISS against HSE06": {"on_each_member's_sign": {"agree": 3, "disagree": 0}, "on_each_pair's_order": {"agree": 2, "disagree": 0, "too_close_to_tell": 1}, "mean_difference": 0.157, "mean_absolute_difference_as_percent_of_the_mean_size": 15.9, "mean_absolute_difference_in_changes_between_members_as_percent_of_their_mean_size": 4.8}, "r²SCAN against HSE06": {"on_each_member's_sign": {"agree": 3, "disagree": 0}, "on_each_pair's_order": {"agree": 2, "disagree": 0, "too_close_to_tell": 1}, "mean_difference": 0.0267, "mean_absolute_difference_as_percent_of_the_mean_size": 2.7, "mean_absolute_difference_in_changes_between_members_as_percent_of_their_mean_size": 6.5}}}]}